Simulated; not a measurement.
{"formula": "MgNi2Sn", "space_group": "P6_3/mmc", "property": "plasma frequency and Fermi velocity", "method": {"name": "r²SCAN", "program": "The DFT code and BoltzTraP2 26.3.1", "known_error": "In our tests on 28 metals, its plasma frequencies missed the measured ones by 13% in the median and were mostly too high, most of all in the magnets Fe and FeSn, at 1.7 and 2.6 times the measured."}, "notes": ["BoltzTraP2 interpolated the bands from 2112 irreducible k-points. The sums over the Fermi surface are at 300 K, without spin–orbit coupling. The plasma frequency is Drude's, unscreened. All electrons are taken to have one mean free path λ, which isn't calculated. Correlations that make electrons heavier are left out."], "caution": "The crystal's structure or ground state is in some doubt; see the notes after the results.", "values": {"plasma_frequency_eV": 5.81, "rms_fermi_velocity_1e5_m_per_s": 5.86, "resistivity_times_mean_free_path_1e-16_ohm_m2": 8.83, "lowest_plasma_frequency_eV": 4.41, "highest_plasma_frequency_eV": 6.4, "resistivity_times_mean_free_path_along_best_axis_1e-16_ohm_m2": 7.61, "resistivity_times_mean_free_path_along_worst_axis_1e-16_ohm_m2": 13.0}, "structure": {"cell": {"a": 4.237, "c": 7.891}, "sites": [["Mg", "2c", "1/3", "2/3", 0.25], ["Ni", "4f", "1/3", "2/3", 0.5861], ["Sn", "2a", 0, 0, 0]], "relaxed_in": "r²SCAN", "starting_structure": "a calculated one from the Open Quantum Materials Database"}, "ground_state": {"method": "r²SCAN", "program": "dft", "energy_above_hull_meV_per_atom": 50, "magnetic_order": "none"}, "notes_on_the_results": {"notes": ["The plasma frequency is 6.40 eV in the ab plane and 4.41 along c, with a root mean square of 5.81. On their own k-mesh, these sums have 0.58 states per eV and atom at the Fermi level.", "The resistivity times λ is 7.61 × 10⁻¹⁶ Ω m² in the ab plane and 13.0 along c, with a harmonic mean of 8.83.", "The remaining notes are on the crystal's structure and ground state.", "Another structure of this formula, a measured one (COD 1522736) in space group Fm-3m, lies 36 meV per atom below the crystal."]}, "run_times": {"this_property": ["r²SCAN single point with band energies, 2 runs (8 atoms, 405 k-points): 8 s (bands at 64 k-points) and 11 s (bands at 150 k-points) on 4 vCPUs (AMD EPYC).", "r²SCAN single point with band energies, 8 runs (8 atoms, 405 k-points): from 13 s (bands at 320 k-points) to 28 s (bands at 1,056 k-points) on 16 vCPUs, summing to 2.3 min.", "BoltzTraP2, band interpolation and Boltzmann transport, 5 runs (8 atoms, 7 bands): from 8 s (150 irreducible k-points) to 46 s (2,112 irreducible k-points) on 4 vCPUs (AMD EPYC), summing to 87 s.", "Together these used 44 vCPU-minutes."]}}